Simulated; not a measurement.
{"material": "Rh(111) on W₂C(111) (ζ-Fe₂N structure)", "family": "metal films on ceramics with which they would react", "design": {"metal": "Rh(111)", "substrate": "W2C(111)"}, "interface": "Rh(111) on W₂C(111) (ζ-Fe₂N structure)", "metal_structure": "fcc", "model": "A clean film on a clean face, at 0 K. It is strained to a common cell with at least six of its atoms to a layer, and never to a smaller one or a multiple of that, even where the two lattices match, so it usually meets the face at many different sites. The work of adhesion is the work to part them, or twice the metal's surface energy if that is less. The contact angle follows from it by the Young–Dupré equation.", "method": "r²SCAN+rVV10 with PAW at 450 eV, in the DFT code. The learned potential PET-MAD searched for the face's reconstruction and the film's placing, and DFT relaxed the lowest that it found, with the ceramic's lower half held and the film's outer layers rigid. There is no dipole correction. Each material's crystal and surface energy, and an insulator's band edges, were calculated once beforehand, and aren't among this design's timed runs.", "check_against_measurements": {"summary": "This method failed its check. On 45 pairs that would react, changes in the work of adhesion were 1.3 J/m² from those of liquid drops, mostly read at second hand, where 0.45 was allowed and predicting none gives 0.94. Under half of the large changes had the right sign. The drops' works were divided by 0.78, for temperature. A real drop lies on the products of its reaction, while this film lies on the unreacted crystal. The angle was not scored, and the height and any barrier are unchecked.", "properties": {}}, "work_of_adhesion_J_per_m2": 4.34, "work_to_part_J_per_m2": 4.34, "work_to_part_before_sides_relax_J_per_m2": 5.45, "work_to_part_by_PET_MAD_J_per_m2": 3.69, "given_back_as_sides_relax_J_per_m2": {"film": 0.56, "ceramic": 0.55}, "contact_angle_degrees": 51, "metal_surface_energy_J_per_m2": 2.67, "ceramic_surface_energy_mean_of_both_faces_J_per_m2": 3.06, "first_layer_above_highest_ceramic_atom_angstrom": 1.61, "first_layer_to_nearest_ceramic_atom": {"Rh–W": {"least_angstrom": 2.35, "mean_angstrom": 2.6, "film_atoms": 16, "film_atoms_near_the_least": 12, "near_means_within_angstrom": 0.35}, "Rh–C": {"least_angstrom": 2.1, "mean_angstrom": 3.01, "film_atoms": 16, "film_atoms_near_the_least": 3, "near_means_within_angstrom": 0.35}}, "in_the_top_angstrom_of_a_cell_of_the_bare_face": "3 W and 3 C", "area_angstrom2": 98.1, "film_principal_strains": [0.0418, -0.0526], "angle_as_laid_between_film_shortest_in_plane_bond_and_face_shortest_repeat_degrees": 18.7, "k_mesh": [4, 2, 1], "crystals": ["W₂C is indexed in Pbcn, with a = 4.710 Å, b = 6.064 Å, c = 5.195 Å, as DFT relaxed it. It started from the Materials Project's entry mp-2034, which PET-MAD relaxed first."], "structure_relaxed_by_PET_MAD": {"cell_angstrom": [[7.013, 0.0, 0.0], [0.685, 13.993, 0.0], [0.0, 0.0, 27.502]], "elements": ["W", "W", "W", "W", "C", "C", "C", "C", "W", "W", "W", "W", "C", "C", "C", "C", "W", "W", "W", "W", "W", "W", "W", "W", "W", "W", "W", "W", "C", "C", "C", "C", "W", "W", "W", "W", "C", "C", "C", "C", "W", "W", "W", "W", "W", "W", "W", "W", "W", "W", "W", "W", "C", "C", "C", "C", "W", "W", "W", "W", "C", "C", "C", "C", "W", "W", "W", "W", "W", "W", "W", "W", "Rh", "Rh", "Rh", "Rh", "Rh", "Rh", "Rh", "Rh", "Rh", "Rh", "Rh", "Rh", "Rh", "Rh", "Rh", "Rh", "Rh", "Rh", "Rh", "Rh", "Rh", "Rh", "Rh", "Rh", "Rh", "Rh", "Rh", "Rh", "Rh", "Rh", "Rh", "Rh", "Rh", "Rh", "Rh", "Rh", "Rh", "Rh", "Rh", "Rh", "Rh", "Rh", "Rh", "Rh", "Rh", "Rh", "Rh", "Rh", "Rh", "Rh", "Rh", "Rh", "Rh", "Rh", "Rh", "Rh", "Rh", "Rh", "Rh", "Rh", "Rh", "Rh", "Rh", "Rh"], "positions_angstrom": [[0.336, 6.706, 5.623], [4.184, 13.702, 5.623], [2.642, 4.711, 5.773], [6.491, 11.707, 5.773], [2.204, 1.266, 5.622], [6.052, 8.263, 5.622], [0.563, 4.571, 5.5], [4.412, 11.567, 5.5], [5.583, 4.457, 6.158], [2.419, 11.454, 6.158], [0.819, 2.601, 6.373], [4.668, 9.598, 6.373], [4.114, 6.001, 6.308], [0.95, 12.998, 6.308], [5.733, 2.38, 6.342], [2.569, 9.376, 6.342], [3.662, 2.369, 6.717], [0.498, 9.366, 6.717], [5.795, 0.372, 6.924], [2.631, 7.369, 6.924], [1.677, 0.063, 7.44], [5.526, 7.06, 7.44], [0.806, 5.139, 7.73], [4.655, 12.136, 7.73], [3.631, 4.931, 8.267], [7.48, 11.927, 8.267], [5.86, 3.022, 8.517], [2.696, 10.019, 8.517], [3.779, 2.855, 8.732], [0.615, 9.852, 8.732], [2.195, 6.405, 8.719], [6.044, 13.402, 8.719], [1.697, 2.727, 8.983], [5.546, 9.723, 8.983], [3.946, 0.824, 9.302], [0.782, 7.821, 9.302], [0.277, 4.201, 9.532], [4.126, 11.198, 9.532], [1.859, 0.703, 9.532], [5.708, 7.7, 9.532], [6.784, 0.556, 9.75], [3.62, 7.551, 9.735], [5.798, 5.637, 10.018], [2.657, 12.627, 10.064], [1.741, 5.336, 10.552], [5.644, 12.3, 10.517], [3.937, 3.554, 10.729], [0.785, 10.542, 10.722], [6.777, 3.16, 11.228], [3.67, 10.164, 11.244], [2.02, 1.245, 11.564], [5.911, 8.265, 11.562], [6.921, 1.08, 11.742], [3.788, 8.049, 11.707], [6.9, 3.861, 13.264], [3.882, 10.803, 13.401], [4.807, 0.922, 11.993], [1.676, 7.93, 12.0], [3.962, 5.984, 12.282], [0.83, 13.06, 12.421], [3.404, 2.388, 12.524], [7.336, 9.397, 12.54], [1.806, 5.972, 12.696], [5.788, 12.915, 12.576], [6.71, 5.894, 13.013], [3.733, 12.8, 12.803], [1.981, 3.861, 12.97], [5.955, 10.861, 13.018], [4.824, 3.574, 13.376], [1.801, 10.611, 13.322], [6.986, 1.797, 13.666], [4.008, 8.742, 13.607], [5.172, 12.169, 15.326], [7.024, 13.898, 15.318], [6.138, 16.414, 15.631], [5.534, 19.161, 15.372], [9.544, 12.95, 15.078], [9.161, 15.394, 15.509], [8.122, 18.108, 15.294], [7.368, 20.95, 15.319], [5.856, 9.441, 15.379], [11.501, 14.639, 14.664], [10.712, 17.351, 15.367], [9.951, 19.948, 14.77], [9.284, 22.563, 15.068], [7.612, 11.266, 15.444], [11.773, 21.574, 15.664], [10.314, 10.445, 15.506], [4.863, 10.628, 17.639], [6.647, 12.404, 17.67], [5.936, 14.947, 17.677], [5.171, 17.675, 17.694], [9.23, 11.519, 17.662], [8.538, 14.096, 17.637], [7.799, 16.719, 17.635], [7.069, 19.356, 17.579], [6.305, 21.967, 17.69], [11.074, 13.268, 17.551], [10.403, 15.887, 17.695], [9.594, 18.518, 17.529], [8.904, 21.102, 17.542], [7.447, 9.72, 17.596], [11.439, 20.201, 17.745], [10.68, 22.893, 17.657], [4.515, 9.128, 19.814], [6.353, 10.877, 19.814], [5.605, 13.5, 19.814], [4.857, 16.124, 19.814], [8.94, 10.002, 19.814], [8.192, 12.626, 19.814], [7.444, 15.25, 19.814], [6.696, 17.873, 19.814], [5.948, 20.497, 19.814], [10.779, 11.751, 19.814], [10.031, 14.375, 19.814], [9.283, 16.999, 19.814], [8.534, 19.622, 19.814], [7.786, 22.246, 19.814], [11.121, 18.748, 19.814], [10.373, 21.372, 19.814], [5.242, 12.043, 22.002], [7.08, 13.792, 22.002], [6.332, 16.416, 22.002], [5.584, 19.04, 22.002], [9.667, 12.917, 22.002], [8.919, 15.541, 22.002], [8.171, 18.165, 22.002], [7.423, 20.789, 22.002], [5.99, 9.419, 22.002], [11.506, 14.666, 22.002], [10.758, 17.29, 22.002], [10.01, 19.914, 22.002], [9.262, 22.538, 22.002], [7.829, 11.168, 22.002], [11.848, 21.663, 22.002], [10.416, 10.294, 22.002]]}, "structure_relaxed_by_DFT": {"cell_angstrom": [[7.013, 0.0, 0.0], [0.685, 13.993, 0.0], [0.0, 0.0, 27.502]], "elements": ["W", "W", "W", "W", "C", "C", "C", "C", "W", "W", "W", "W", "C", "C", "C", "C", "W", "W", "W", "W", "W", "W", "W", "W", "W", "W", "W", "W", "C", "C", "C", "C", "W", "W", "W", "W", "C", "C", "C", "C", "W", "W", "W", "W", "W", "W", "W", "W", "W", "W", "W", "W", "C", "C", "C", "C", "W", "W", "W", "W", "C", "C", "C", "C", "W", "W", "W", "W", "W", "W", "W", "W", "Rh", "Rh", "Rh", "Rh", "Rh", "Rh", "Rh", "Rh", "Rh", "Rh", "Rh", "Rh", "Rh", "Rh", "Rh", "Rh", "Rh", "Rh", "Rh", "Rh", "Rh", "Rh", "Rh", "Rh", "Rh", "Rh", "Rh", "Rh", "Rh", "Rh", "Rh", "Rh", "Rh", "Rh", "Rh", "Rh", "Rh", "Rh", "Rh", "Rh", "Rh", "Rh", "Rh", "Rh", "Rh", "Rh", "Rh", "Rh", "Rh", "Rh", "Rh", "Rh", "Rh", "Rh", "Rh", "Rh", "Rh", "Rh", "Rh", "Rh", "Rh", "Rh", "Rh", "Rh"], "positions_angstrom": [[0.336, 6.706, 5.623], [4.184, 13.702, 5.623], [2.642, 4.711, 5.773], [6.491, 11.707, 5.773], [2.204, 1.266, 5.622], [6.052, 8.263, 5.622], [0.563, 4.571, 5.5], [4.412, 11.567, 5.5], [5.583, 4.457, 6.158], [2.419, 11.454, 6.158], [0.819, 2.601, 6.373], [4.668, 9.598, 6.373], [4.114, 6.001, 6.308], [0.95, 12.998, 6.308], [5.733, 2.38, 6.342], [2.569, 9.376, 6.342], [3.662, 2.369, 6.717], [0.498, 9.366, 6.717], [5.795, 0.372, 6.924], [2.631, 7.369, 6.924], [1.677, 0.063, 7.44], [5.526, 7.06, 7.44], [0.806, 5.139, 7.73], [4.655, 12.136, 7.73], [3.631, 4.931, 8.267], [7.48, 11.927, 8.267], [5.86, 3.022, 8.517], [2.696, 10.019, 8.517], [3.779, 2.855, 8.732], [0.615, 9.852, 8.732], [2.195, 6.405, 8.719], [6.044, 13.402, 8.719], [1.697, 2.727, 8.983], [5.546, 9.723, 8.983], [3.946, 0.824, 9.302], [0.782, 7.821, 9.302], [0.277, 4.201, 9.532], [4.126, 11.198, 9.532], [1.859, 0.703, 9.532], [5.708, 7.7, 9.532], [6.775, 0.586, 9.751], [3.616, 7.586, 9.722], [5.826, 5.645, 10.05], [2.667, 12.63, 10.071], [1.737, 5.345, 10.532], [5.638, 12.312, 10.489], [3.954, 3.588, 10.711], [0.8, 10.572, 10.709], [6.771, 3.168, 11.212], [3.647, 10.165, 11.224], [2.022, 1.251, 11.553], [5.896, 8.274, 11.561], [6.925, 1.102, 11.736], [3.774, 8.059, 11.684], [6.904, 3.861, 13.252], [3.868, 10.814, 13.403], [4.804, 0.953, 11.987], [1.66, 7.955, 11.995], [3.939, 5.998, 12.267], [0.786, 13.07, 12.371], [3.402, 2.43, 12.467], [7.318, 9.432, 12.52], [1.83, 6.005, 12.717], [5.756, 12.943, 12.542], [6.717, 5.881, 12.95], [3.702, 12.843, 12.816], [1.986, 3.89, 12.979], [5.926, 10.881, 13.017], [4.822, 3.573, 13.361], [1.788, 10.635, 13.308], [6.995, 1.819, 13.669], [4.024, 8.76, 13.583], [5.193, 12.094, 15.342], [7.047, 13.86, 15.269], [6.089, 16.394, 15.589], [5.513, 19.111, 15.365], [9.573, 12.911, 15.089], [9.166, 15.359, 15.467], [8.086, 18.112, 15.277], [7.334, 20.912, 15.307], [5.849, 9.421, 15.349], [11.532, 14.555, 14.734], [10.672, 17.357, 15.353], [9.887, 19.948, 14.79], [9.232, 22.545, 15.045], [7.634, 11.21, 15.408], [11.774, 21.538, 15.593], [10.303, 10.402, 15.483], [4.844, 10.599, 17.616], [6.637, 12.372, 17.618], [5.917, 14.931, 17.643], [5.167, 17.654, 17.655], [9.219, 11.498, 17.627], [8.513, 14.099, 17.61], [7.768, 16.691, 17.586], [7.042, 19.341, 17.546], [6.272, 21.946, 17.644], [11.057, 13.253, 17.496], [10.377, 15.879, 17.656], [9.582, 18.484, 17.532], [8.871, 21.086, 17.512], [7.441, 9.699, 17.562], [11.406, 20.186, 17.692], [10.686, 22.849, 17.618], [4.508, 9.094, 19.771], [6.346, 10.843, 19.771], [5.598, 13.467, 19.771], [4.85, 16.091, 19.771], [8.933, 9.969, 19.771], [8.185, 12.593, 19.771], [7.437, 15.216, 19.771], [6.689, 17.84, 19.771], [5.94, 20.464, 19.771], [10.772, 11.718, 19.771], [10.024, 14.342, 19.771], [9.276, 16.966, 19.771], [8.527, 19.589, 19.771], [7.779, 22.213, 19.771], [11.114, 18.715, 19.771], [10.366, 21.338, 19.771], [5.235, 12.01, 21.958], [7.073, 13.759, 21.958], [6.325, 16.382, 21.958], [5.577, 19.006, 21.958], [9.66, 12.884, 21.958], [8.912, 15.508, 21.958], [8.164, 18.132, 21.958], [7.416, 20.755, 21.958], [5.983, 9.386, 21.958], [11.499, 14.633, 21.958], [10.751, 17.257, 21.958], [10.003, 19.881, 21.958], [9.254, 22.505, 21.958], [7.822, 11.135, 21.958], [11.841, 21.63, 21.958], [10.408, 10.26, 21.958]]}, "notes_on_the_results": {"warnings": ["By PET-MAD's energies of known phases, these two would react, by 0.21 eV an atom. This is their contact before any new phase has grown."]}, "run_times": ["search of a film's placings with PET-MAD (136 atoms): 188 s on 16 vCPUs (AMD EPYC).", "r²SCAN+rVV10 relaxation of a slab, 5 runs (64 to 136 atoms): 31 to 1,235 s each on 16 vCPUs (Intel Xeon)."]}